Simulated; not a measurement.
{"formula": "C6H12CaO14P2", "space_group": "P-1", "property": "Seebeck coefficient against doping and temperature", "of": {"carriers": "holes"}, "method": {"name": "Boltzmann equation at a constant relaxation time, on r²SCAN's bands with spin–orbit coupling and without rVV10", "program": "The DFT code and BoltzTraP2 26.3.1", "known_error": "In our only tests with gaps over 1 eV in r²SCAN, on three oxides and TiCoSb, whose gaps reach 2.2 eV, it fell short of all 14 measured coefficients, typically by a third. Our checks add no k-points between the lines that a note describes, so a value can occasionally be off by several times what they show, above all where many bands cross near an edge, as in a supercell."}, "notes": ["Each mass is that of one parabolic band with as many holes and the same conductivity or Seebeck coefficient.", "The values without an axis are for grains of all orientations side by side. In so low a symmetry the axes are the conductivity's principal ones, which are found anew at each doping and temperature.", "While one sign of carrier conducts, the coefficient depends on how the relaxation time changes with energy, and not on its length. The second set of values has scattering in proportion to the density of states, which in doped crystals missed measurements by more, nearly always falling short, and sometimes had the wrong sign.", "Doping only moves the Fermi level in the static crystal's bands, which is crude at 10²¹ per cm³. Phonon drag and polarons are left out, and whether the crystal can be so doped or so heated isn't calculated.", "The remaining notes are on the crystal's structure and ground state.", "The gap in r²SCAN+rVV10 is typically 20 to 30% too narrow, by our tests."], "caution": "Some of these results are doubtful; see the notes after them.", "structure": {"cell": {"a": 5.369, "b": 5.566, "c": 11.431, "alpha": 82.79, "beta": 86.62, "gamma": 85.11}, "sites": [["Ca", "1a", 0, 0, 0], ["H", "2i", 0.0229, 0.0551, 0.6044], ["H", "2i", 0.2432, 0.0128, 0.2893], ["H", "2i", 0.2581, 0.185, 0.7655], ["H", "2i", 0.4061, 0.802, 0.8154], ["H", "2i", 0.4495, 0.1596, 0.866], ["H", "2i", 0.4918, 0.7077, 0.4874], ["C", "2i", 0.0042, 0.6893, 0.6681], ["C", "2i", 0.0787, 0.077, 0.339], ["C", "2i", 0.2285, 0.6035, 0.5985], ["P", "2i", 0.2791, 0.4672, 0.1462], ["O", "2i", 0.0987, 0.5001, 0.2642], ["O", "2i", 0.1769, 0.2907, 0.0784], ["O", "2i", 0.2978, 0.7259, 0.0924], ["O", "2i", 0.2903, 0.3841, 0.5988], ["O", "2i", 0.3079, 0.0821, 0.837], ["O", "2i", 0.3481, 0.776, 0.5378], ["O", "2i", 0.4587, 0.6294, 0.8049]], "relaxed_in": "r²SCAN+rVV10", "starting_structure": "a measured one from the Crystallography Open Database"}, "values": {"net_doping_per_cm3": [1e+18, 1e+19, 1e+20, 1e+21], "seebeck_coefficient_microvolt_per_K": {"300 K": [794, 596, 397, 196], "600 K": [809, 611, 412, 208], "900 K": [811, 613, 414, 209]}, "seebeck_coefficient_with_scattering_by_density_of_states_microvolt_per_K": {"300 K": [793, 595, 396, 199], "600 K": [814, 616, 417, 213], "900 K": [816, 618, 419, 215]}, "seebeck_coefficient_by_axis_microvolt_per_K": {"best conducting": {"300 K": [795, 597, 398, 197], "600 K": [810, 611, 412, 208], "900 K": [812, 613, 414, 209]}, "second": {"300 K": [791, 593, 394, 191], "600 K": [804, 606, 407, 202], "900 K": [807, 608, 409, 205]}, "third": {"300 K": [797, 599, 401, 203], "600 K": [818, 620, 421, 218], "900 K": [819, 621, 422, 217]}}, "conductivity_over_relaxation_time_1e18_per_ohm_m_s": {"300 K": [0.001, 0.01, 0.1, 0.92], "600 K": [0.00061, 0.0061, 0.06, 0.56], "900 K": [0.00043, 0.0043, 0.043, 0.4]}, "conductivity_over_relaxation_time_by_axis_1e18_per_ohm_m_s": {"best conducting": {"300 K": [0.0016, 0.016, 0.16, 1.5], "600 K": [0.00096, 0.0096, 0.096, 0.89], "900 K": [0.00068, 0.0068, 0.068, 0.63]}, "second": {"300 K": [0.001, 0.01, 0.1, 0.92], "600 K": [0.00059, 0.0059, 0.058, 0.54], "900 K": [0.00041, 0.0041, 0.04, 0.37]}, "third": {"300 K": [0.00042, 0.0042, 0.042, 0.38], "600 K": [0.00027, 0.0027, 0.027, 0.25], "900 K": [0.0002, 0.002, 0.02, 0.19]}}, "fermi_level_below_the_valence_band_top_eV": {"300 K": [-0.2, -0.14, -0.08, -0.02], "600 K": [-0.43, -0.31, -0.19, -0.07], "900 K": [-0.67, -0.49, -0.31, -0.13]}, "conductivity_mass_in_electron_masses": {"300 K": [28, 28, 28, 30], "600 K": [46, 46, 47, 50], "900 K": [66, 66, 66, 71]}, "seebeck_mass_in_electron_masses": {"300 K": [10, 10, 10, 9.3], "600 K": [5.8, 5.8, 5.7, 5.1], "900 K": [3.9, 3.9, 3.9, 3.5]}, "highest_power_factor_over_relaxation_time_1e10_W_per_m_K2_s": {"300 K": 3.5, "600 K": 2.4, "900 K": 1.7}, "doping_at_that_power_factor_per_cm3": {"300 K": 1e+21, "600 K": 1e+21, "900 K": 1e+21}, "seebeck_coefficient_at_that_power_factor_microvolt_per_K": {"300 K": 196, "600 K": 208, "900 K": 209}, "gap_of_these_bands_eV": 3.73}, "ground_state": {"method": "r²SCAN+rVV10", "program": "dft", "energy_above_hull_meV_per_atom": 133, "magnetic_order": "none"}, "notes_on_the_results": {"notes": ["The holes are so heavy that they may hop rather than move in bands, which the calculation assumes.", "The bands have a gap of 3.73 eV, against a gap of 3.73 eV without spin–orbit coupling.", "Within 0.3 eV of their top, the valence bands have maxima at the zone-boundary point k = (0, 0.5, 0.5) (one valley) and at the zone-boundary point k = (0.5, 0.5, 0) (one valley, 0.03 eV lower). Here k is in the reciprocal axes of the conventional cell. Valleys with a barrier of under 15 meV between them count as one. Where two bands cross, the interpolation can make the crossing look like a valley.", "The sums count the calculated bands' states within 1.2 eV of the band edges, with BoltzTraP2's limit on the Fermi function's argument (fd._FD_XMAX) set to 60. For the second set, our script finds the mean squared velocity at each energy in bins of 0.005 meV, on up to eight randomly shifted k-meshes.", "BoltzTraP2 interpolated the bands from 868 k-points that symmetry leaves distinct, and misses further points near the edges by about 1 meV. The crystal's lattice planes lie up to 11.3 Å apart, so each k-point near a band edge was put on a line of 16 across the zone, at right angles to those planes. As a check, the sums were repeated with lines of half as many, and with a Fourier series that is smoother from one line to the next, each time with other random shifts. That changes the given tables of Seebeck coefficients and conductivities by 3% or less, with a coefficient's size taken as at least 86 μV/K and at most 500.", "The highest power factor is sought among the dopings of 10¹⁷ to 10²¹ per cm³ that give the coefficient the carriers' own sign, and leave the Fermi level within 0.5 eV of the gap. At 300, 600 and 900 K it is still rising at one of those limits.", "The remaining notes are on the crystal's structure and ground state.", "Its volume ends 7% smaller than in the measured structure from which it began. The calculation leaves out thermal and zero-point expansion."]}, "run_times": {"this_property": ["r²SCAN single point, 2 runs (35 atoms): 6 s (32 k-points) and 16 s (128 k-points) on 16 vCPUs (AMD EPYC).", "r²SCAN single point with band energies, 2 runs (35 atoms, 32 k-points): 11 s (bands at 44 k-points) and 21 s (bands at 134 k-points) on 16 vCPUs (AMD EPYC).", "r²SCAN+SOC single point with band energies, 2 runs (35 atoms, 32 k-points): 49 s (bands at 68 k-points) and 71 s (bands at 129 k-points) on 16 vCPUs (AMD EPYC).", "r²SCAN+SOC single point with band energies, 3 runs (35 atoms, 32 k-points, bands at 239 k-points): 89 s to 4.7 min each on 16 vCPUs (Intel Xeon), summing to 9.8 min.", "BoltzTraP2, band interpolation and Boltzmann transport, 3 runs (35 atoms, 10 bands): from 15 s (436 irreducible k-points) to 29 s (868 irreducible k-points) on 4 vCPUs (Intel Xeon), summing to 71 s.", "BoltzTraP2, band interpolation and search for valleys (35 atoms, 10 bands, 157 irreducible k-points): 2 s on 4 vCPUs (Intel Xeon).", "Together these used 3.5 vCPU-hours."]}}